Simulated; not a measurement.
{"formula": "C14H12N2O3S", "space_group": "P-1", "property": "Bader charges", "method": {"name": "r²SCAN+rVV10, with Bader's analysis of the density", "program": "our DFT code", "known_error": "In our tests on over 100 crystals, our DFT code's and VASP's mean charges of an element differed by 0.01 e in the median, and by about 0.3 e at most, in perchlorates, where our DFT code's match a calculation with all the electrons."}, "notes": ["Sites are numbered by element in the order of the structure's list, and are given only where an element's atoms differ by 0.05 e or more.", "A Bader charge is not an oxidation state: in a salt it's usually smaller, and in an alloy it also counts how the atoms share the space.", "Our own script averages the atoms' charges, and gives any maximum of the density on a bond between two like atoms of a non-metal or metalloid to those atoms.", "The remaining notes are on the crystal's structure and ground state.", "In a crystal of molecules, the gap in r²SCAN+rVV10 was typically 35 to 45% narrower than by G₀W₀ in our tests."], "structure": {"cell": {"a": 4.864, "b": 11.148, "c": 11.802, "alpha": 75.4, "beta": 80.01, "gamma": 80.44}, "sites": [["C", "2i", 0.0118, 0.4627, 0.3108], ["C", "2i", 0.0132, 0.5836, 0.1107], ["C", "2i", 0.0496, 0.8996, 0.7235], ["C", "2i", 0.0566, 0.8499, 0.8439], ["C", "2i", 0.1327, 0.4828, 0.1922], ["C", "2i", 0.2007, 0.0007, 0.6706], ["C", "2i", 0.2193, 0.3369, 0.8543], ["C", "2i", 0.2095, 0.8973, 0.9089], ["C", "2i", 0.2176, 0.458, 0.6521], ["C", "2i", 0.3324, 0.3586, 0.7352], ["C", "2i", 0.3542, 0.0458, 0.7379], ["C", "2i", 0.3646, 0.9962, 0.8574], ["C", "2i", 0.3836, 0.1546, 0.55], ["C", "2i", 0.3867, 0.3985, 0.155], ["H", "2i", 0.0635, 0.2268, 0.1137], ["H", "2i", 0.0955, 0.3832, 0.3749], ["H", "2i", 0.1059, 0.1012, 0.419], ["H", "2i", 0.1038, 0.5995, 0.0183], ["H", "2i", 0.2045, 0.856, 1.0028], ["H", "2i", 0.3125, 0.2594, 0.9177], ["H", "2i", 0.3063, 0.474, 0.5598], ["H", "2i", 0.3833, 0.3032, 0.2079], ["H", "2i", 0.4036, 0.3976, 0.0617], ["H", "2i", 0.4496, 0.2245, 0.4727], ["H", "2i", 0.4219, 0.5693, 0.8328], ["H", "2i", 0.4877, 0.0316, 0.9066], ["O", "2i", 0.098, 0.1492, 0.3356], ["O", "2i", 0.2275, 0.8021, 0.2152], ["O", "2i", 0.2419, 0.6805, 0.4243], ["N", "2i", 0.2231, 0.0705, 0.555], ["N", "2i", 0.4757, 0.1444, 0.6568], ["S", "2i", 0.3789, 0.7417, 0.3121]], "relaxed_in": "r²SCAN+rVV10", "starting_structure": "a measured one from the Crystallography Open Database"}, "values": {"mean_charges_e": {"C": 0.16, "H": 0.12, "O": -1.32, "N": -1.36, "S": 3.11}, "charges_of_unlike_sites_e": {"C1": -0.01, "C2": -0.03, "C3": 0.62, "C4": -0.01, "C5": -0.01, "C6": 0.45, "C7": -0.01, "C8": -0.03, "C9": -0.01, "C10": -0.21, "C11": 0.33, "C12": 0.03, "C13": 1.09, "C14": -0.03, "H1": 0.04, "H2": 0.08, "H3": 0.64, "H4": 0.05, "H5": 0.07, "H6": 0.08, "H7": 0.1, "H8": 0.07, "H9": 0.01, "H10": 0.14, "H11": 0.04, "H12": 0.07, "O1": -1.23, "O2": -1.37, "O3": -1.38, "N1": -1.29, "N2": -1.42}, "mean_basin_volumes_Å3": {"C": 10.2, "H": 6.0, "O": 17.2, "N": 13.0, "S": 5.8}}, "ground_state": {"method": "r²SCAN+rVV10", "program": "our DFT code", "energy_above_hull_meV_per_atom": 237, "magnetic_order": "none"}, "run_times": {"this_property": ["Our DFT code, r²SCAN+rVV10 single point with Bader charges (64 atoms, 72 k-points): 56 s on 16 vCPUs (Intel Xeon)."]}}